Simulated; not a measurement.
{"formula": "K2Co(SeO4)2·6H2O", "space_group": "P2_1/c", "property": "orbital make-up of the electronic states", "method": {"name": "r²SCAN+U (U = 2.3 eV on Co), with Löwdin's projections of the states", "program": "our DFT code", "known_error": "In our tests on eleven compounds of Cr to Ni, VASP's U, which acts on other orbitals than our DFT code's, gave the d states 1 to 9 points more of the valence edge, in one made the lowest empty state another band's, and moved the d states' centre up by up to 0.4 eV and the anion's p down by up to 0.6 in the five where those were compared, while another choice of orbitals often changes a share by 10 to 60% of itself."}, "notes": ["Our DFT code projects the states on free atoms' orbitals, made orthogonal by Löwdin's method, and our own script averages over energy, so counts and shares are approximate.", "A shell's centre is the mean energy of the middle 80% of its filled states, over all its element's atoms, and its marks are the means around their 10% and 90% points. Its count includes its share of the bonds, so a formally empty shell has one too.", "What a shell has below the lowest energy that is counted, as in the 2s bands of N, O and F, is left out, so its count can be short.", "Energies are from the valence-band top, and states are counted down to −12 eV, or −17 for K 3p. A shell may have gaps between its marks, so its centre is a mean and needn't be a level. Weight in a distant band can pull a mark far out, and the centre too.", "The U lowers the filled states of the shell that it acts on and raises the empty ones, so these figures depend on its size.", "The shares of the highest filled and the lowest empty state are means over any states that are degenerate with them. Those within 0.3 eV can differ, since a flatter band nearby can outweigh that state.", "The rest of the states lies in shells that aren't named, such as most elements' outer s, or in no orbital, as between the atoms. At the lowest empty state it is so large that the named shells are a poor description. Most metals' empty p shells aren't projected on, so their neighbours' counts and shares take in part of that weight.", "These states are calculated without spin–orbit coupling, which would split Se 4p.", "The remaining notes are on the crystal's structure and ground state.", "In our tests on oxides, the gap in r²SCAN with a U missed measured ones by 0.5 eV on average, and was about as often too wide as too narrow.", "r²SCAN+U can choose the wrong magnetic order, or give one to a crystal that really has none."], "caution": "The crystal's structure or ground state is in some doubt; see the notes after the results.", "structure": {"cell": {"a": 6.29, "b": 12.26, "c": 9.173, "beta": 103.74}, "sites": [["K", "4e", 0.3378, 0.1636, 0.6373], ["Co", "2a", 0, 0, 0], ["H", "4e", 0.0047, 0.1891, 0.8578], ["H", "4e", 0.0742, 0.5995, 0.7648], ["H", "4e", 0.0996, 0.1195, 0.2542], ["H", "4e", 0.3186, 0.0813, 0.2148], ["H", "4e", 0.3342, 0.5571, 0.3952], ["H", "4e", 0.3383, 0.6387, 0.529], ["Se", "4e", 0.2785, 0.6336, 0.0856], ["O", "4e", 0.0355, 0.1144, 0.8297], ["O", "4e", 0.0346, 0.6736, 0.1034], ["O", "4e", 0.1699, 0.1082, 0.171], ["O", "4e", 0.2582, 0.5696, 0.9258], ["O", "4e", 0.2933, 0.565, 0.4917], ["O", "4e", 0.3916, 0.5508, 0.2241], ["O", "4e", 0.4419, 0.7399, 0.0932]], "relaxed_in": "r²SCAN+U (U = 2.3 eV on Co)", "starting_structure": "a calculated one from the Materials Project"}, "values": {"filled_shells": {"K 3p": {"electrons_per_atom": 6.0, "centre_eV": -11.76, "lower_mark_eV": -11.8, "upper_mark_eV": -11.7}, "Co 3d": {"electrons_per_atom": 7.2, "centre_eV": -1.9, "lower_mark_eV": -5.0, "upper_mark_eV": 0.0}, "H 1s": {"electrons_per_atom": 0.4, "centre_eV": -7.48, "lower_mark_eV": -8.4, "upper_mark_eV": -4.6}, "Se 4p": {"electrons_per_atom": 1.4, "centre_eV": -5.78, "lower_mark_eV": -6.9, "upper_mark_eV": -4.5}, "O 2p": {"electrons_per_atom": 5.0, "centre_eV": -3.49, "lower_mark_eV": -7.5, "upper_mark_eV": -1.3}}, "shares_within_0.3_eV_of_the_valence_band_top_percent": {"Co 3d": 86, "O 2p": 13, "the rest": 1}, "shares_within_0.3_eV_of_the_conduction_band_bottom_percent": {"Co 3d": 85, "O 2p": 5, "H 1s": 1, "the rest": 9}, "shares_of_the_highest_filled_state_percent": {"Co 3d": 84, "O 2p": 15, "the rest": 1}, "shares_of_the_lowest_empty_state_percent": {"O 2p": 21, "H 1s": 7, "the rest": 72}, "other_spins_edge_below_the_valence_band_top_eV": 0.28, "other_spins_edge_above_the_conduction_band_bottom_eV": 0.02, "top_and_bottom_have_opposite_spins": true}, "ground_state": {"method": "r²SCAN+U", "program": "our DFT code", "energy_above_hull_meV_per_atom": 0, "magnetic_order": "ferromagnetic", "kind_of_order_is_decided_in_this_method": false}, "notes_on_the_results": {"notes": ["The highest energy at which K 3p holds most of the states is −11.70 eV, and the next band begins 1.35 eV above that.", "The remaining notes are on the crystal's structure and ground state.", "The magnetic order is undecided, since the lowest states are too close to rank with confidence.", "The electrons with a U may settle in several states, and this is the lowest that a search found in this cell."]}, "run_times": {"this_property": ["Our DFT code, r²SCAN+U single point with density of states (62 atoms, 36 k-points, 315-point k-mesh for the density of states, spin-polarised): 6.8 min on 16 vCPUs (AMD EPYC)."]}}